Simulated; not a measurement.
{"formula": "LaY2In3Te6", "space_group": "C2/m", "property": "Seebeck coefficient against doping and temperature", "of": {"carriers": "electrons"}, "method": {"name": "Boltzmann equation at a constant relaxation time, on r²SCAN's bands with spin–orbit coupling and without rVV10", "program": "The DFT code and BoltzTraP2 26.3.1", "known_error": "In our tests on 18 doped crystals with gaps under 1 eV in r²SCAN, it missed 76 measured coefficients by 24 μV/K in the median, and nine in ten by under 100. Our checks add no k-points between the lines that a note describes, so a value can occasionally be off by several times what they show, above all where many bands cross near an edge, as in a supercell."}, "notes": ["The undoped values hang on the gap, and the coefficient above all on the assumption that electrons and holes have the same relaxation time.", "Each mass is that of one parabolic band with as many electrons and the same conductivity or Seebeck coefficient. Those are of the electrons alone, and count the undoped crystal's own among them.", "The values without an axis are for grains of all orientations side by side. In so low a symmetry the axes are the conductivity's principal ones, which are found anew at each doping and temperature.", "While one sign of carrier conducts, the coefficient depends on how the relaxation time changes with energy, and not on its length. The second set of values has scattering in proportion to the density of states, which in doped crystals missed measurements by more, nearly always falling short, and sometimes had the wrong sign.", "The highest power factor is sought among the dopings of 10¹⁷ to 10²¹ per cm³ that give the coefficient the carriers' own sign, and leave the Fermi level within 0.5 eV of the gap.", "Doping only moves the Fermi level in the static crystal's bands, which is crude at 10²¹ per cm³. Phonon drag and polarons are left out, and whether the crystal can be so doped or so heated isn't calculated."], "caution": "Some of these results are doubtful; see the notes after them.", "values": {"net_doping_per_cm3": [1e+18, 1e+19, 1e+20, 1e+21], "seebeck_coefficient_microvolt_per_K": {"300 K": [-263, -384, -204, -57], "600 K": [46, -117, -270, -102], "900 K": [45, 5, -231, -133]}, "seebeck_coefficient_with_scattering_by_density_of_states_microvolt_per_K": {"300 K": [335, null, -142, -43], "600 K": [167, 200, 18, -80], "900 K": [124, 136, 165, -76]}, "seebeck_coefficient_by_axis_microvolt_per_K": {"best conducting": {"300 K": [-367, -377, -196, -56], "600 K": [-34, -206, -271, -101], "900 K": [-15, -70, -261, -133]}, "second": {"300 K": [-324, -403, -217, -64], "600 K": [-10, -187, -284, -109], "900 K": [-7, -57, -266, -139]}, "third": {"300 K": [124, -346, -184, -8], "600 K": [191, 166, -174, -33], "900 K": [164, 171, 59, -62]}}, "conductivity_over_relaxation_time_1e18_per_ohm_m_s": {"300 K": [0.073, 0.44, 4.3, 34], "600 K": [0.99, 0.91, 3.8, 31], "900 K": [2.8, 2.7, 3.9, 28]}, "conductivity_over_relaxation_time_by_axis_1e18_per_ohm_m_s": {"best conducting": {"300 K": [0.1, 0.71, 6.7, 50], "600 K": [1.0, 1.1, 5.7, 46], "900 K": [2.9, 2.9, 5.6, 42]}, "second": {"300 K": [0.077, 0.5, 5.1, 46], "600 K": [0.98, 1.0, 4.8, 43], "900 K": [2.8, 2.7, 5.1, 40]}, "third": {"300 K": [0.039, 0.11, 1.0, 4.9], "600 K": [0.95, 0.6, 0.76, 3.8], "900 K": [2.8, 2.3, 1.2, 3.0]}}, "undoped_seebeck_coefficient_microvolt_per_K": {"300 K": 123, "600 K": 61, "900 K": 49}, "undoped_seebeck_coefficient_with_scattering_by_density_of_states_microvolt_per_K": {"300 K": 293, "600 K": 162, "900 K": 123}, "undoped_seebeck_coefficient_by_axis_microvolt_per_K": {"best conducting": {"300 K": 6, "600 K": -10, "900 K": -7}, "second": {"300 K": 294, "600 K": 187, "900 K": -2}, "third": {"300 K": 75, "600 K": 9, "900 K": 160}}, "undoped_conductivity_over_relaxation_time_1e18_per_ohm_m_s": {"300 K": 0.079, "600 K": 1.0, "900 K": 2.9}, "undoped_conductivity_over_relaxation_time_by_axis_1e18_per_ohm_m_s": {"best conducting": {"300 K": 0.084, "600 K": 1.1, "900 K": 2.9}, "second": {"300 K": 0.078, "600 K": 1.0, "900 K": 2.8}, "third": {"300 K": 0.075, "600 K": 1.0, "900 K": 2.8}}, "undoped_carriers_of_each_sign_per_cm3": {"300 K": 4e+17, "600 K": 5.8e+18, "900 K": 1.8e+19}, "fermi_level_above_the_conduction_band_bottom_eV": {"300 K": [-0.1, -0.05, 0.02, 0.15], "600 K": [-0.18, -0.15, -0.03, 0.14], "900 K": [-0.24, -0.22, -0.11, 0.12]}, "conductivity_mass_in_electron_masses": {"300 K": [0.64, 0.64, 0.66, 0.84], "600 K": [0.75, 0.75, 0.77, 0.91], "900 K": [0.86, 0.86, 0.87, 0.99]}, "seebeck_mass_in_electron_masses": {"300 K": [2.1, 2.1, 2.1, 1.9], "600 K": [2.0, 2.0, 2.0, 1.8], "900 K": [1.9, 1.9, 1.9, 1.7]}, "highest_power_factor_over_relaxation_time_1e10_W_per_m_K2_s": {"300 K": 20, "600 K": 40, "900 K": 53}, "doping_at_that_power_factor_per_cm3": {"300 K": 2e+20, "600 K": 4e+20, "900 K": 7e+20}, "seebeck_coefficient_at_that_power_factor_microvolt_per_K": {"300 K": -144, "600 K": -166, "900 K": -165}, "gap_of_these_bands_eV": 0.17}, "structure": {"cell": {"a": 7.71, "b": 13.337, "c": 8.412, "beta": 107.75}, "sites": [["La", "2a", 0, 0, 0], ["Y", "4g", 0, 0.333, 0], ["In", "2d", 0, 0.5, 0.5], ["In", "4h", 0, 0.1638, 0.5], ["Te", "4i", 0.2712, 0, 0.7781], ["Te", "8j", 0.2479, 0.1725, 0.226]], "relaxed_in": "r²SCAN+rVV10", "starting_structure": "a calculated one from the Alexandria database"}, "ground_state": {"method": "r²SCAN+rVV10", "program": "dft", "energy_above_hull_meV_per_atom": 53, "magnetic_order": "none"}, "notes_on_the_results": {"notes": ["The undoped crystal's own electrons and holes change the coefficient by 10 μV/K or more up to 10¹⁸ per cm³ at 300 K, up to 10²⁰ at 600 K and up to 10²⁰ at 900 K, and the second set's often at heavier doping and lower temperature too. Those values, of which some even have their sign reversed, hang on the gap, and on giving electrons and holes the same relaxation time. r²SCAN usually makes a gap too narrow. HSE06 gives these bands a gap of 0.28 eV.", "The bands have a gap of 0.17 eV, against a gap of 0.22 eV without spin–orbit coupling. r²SCAN puts empty f bands too low and filled ones too high, so these results would be unreliable if the narrow f bands of La lay near a band edge, which this calculation doesn't tell.", "Within 0.3 eV of their bottom, the conduction bands have minima at the zone-boundary point k = (0.5, 0.5, −0.5) (2 valleys), at the zone-boundary point k = (0, 1, 0) (one valley, 0.03 eV higher) and at a point near k = (0.32, 0.98, −0.4) (2 valleys, 0.16 eV higher). Here k is in the reciprocal axes of the conventional cell. Valleys with a barrier of under 15 meV between them count as one. Where two bands cross, the interpolation can make the crossing look like a valley.", "The sums count the calculated bands' states within 1.2 eV of the band edges, with BoltzTraP2's limit on the Fermi function's argument (fd._FD_XMAX) set to 60. For the second set, our script finds the mean squared velocity at each energy in bins of 0.005 meV, on up to eight randomly shifted k-meshes.", "BoltzTraP2 interpolated the bands from 1,043 k-points that symmetry leaves distinct, and misses further points near the edges by about 1 meV. The crystal's lattice planes lie up to 8.0 Å apart, so each k-point near a band edge was put on a line of 16 across the zone, at right angles to those planes. As a check, the sums were repeated with lines of half as many, and with a Fourier series that is smoother from one line to the next, and on a coarser mesh of the interpolated bands, each time with other random shifts. That changes the given tables of Seebeck coefficients and conductivities by 4% or less, with a coefficient's size taken as at least 86 μV/K and at most 500. Any that it changes by over 5%, or doesn't give, is null, as is an axis's coefficient wherever its conductivity is. So is any mass or power factor that rests on one, or itself changes by over 10%, or whose best doping isn't settled.", "The remaining notes are on the crystal's structure and ground state.", "In r²SCAN+rVV10, a gap as narrow as this crystal's is often half the real one, or less."]}, "run_times": {"this_property": ["r²SCAN single point, 2 runs (12 atoms): 11 s (3×3×3 k-mesh) and 18 s (100 k-points) on 4 vCPUs (AMD EPYC).", "r²SCAN single point with band energies, 2 runs (12 atoms, 63 k-points): 11 s (bands at 30 k-points) and 21 s (bands at 119 k-points) on 16 vCPUs (AMD EPYC).", "r²SCAN+SOC single point with band energies, 5 runs (12 atoms, 48 k-points): from 31 s (bands at 5 k-points) to 3.7 min (bands at 205 k-points) on 16 vCPUs (Intel Xeon), summing to 11 min.", "r²SCAN+SOC single point with band energies, 3 runs (12 atoms, 48 k-points): from 1.7 min (bands at 194 k-points) to 3.8 min (bands at 195 k-points) on 16 vCPUs (Intel Xeon), summing to 9.3 min.", "BoltzTraP2, band interpolation and Boltzmann transport, 4 runs (12 atoms, 10 bands): from 27 s to 49 s (both of those: 1,043 irreducible k-points) on 4 vCPUs (AMD EPYC), summing to 2.7 min.", "BoltzTraP2, band interpolation and search for valleys (12 atoms, 10 bands, 466 irreducible k-points): 11 s on 4 vCPUs (Intel Xeon).", "Together these used 5.7 vCPU-hours."]}}